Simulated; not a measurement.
{"step": "Ru(Me-amd)* → Ru* + Me-amd*", "abbreviations": {"Me-amd": "N,N'-dimethylacetamidinate, C4H9N2"}, "face": "Ru(10-15)", "about": "Part of a network of reactions for the thermal atomic layer deposition of Ru on itself. The slab was cut from the crystal at rev-vdW-DF2's lattice (a = 2.711, c = 4.276 Å), and is 7.2 Å thick, with its lowest 50% of atoms held. It has narrow (0001) terraces, between steps of both close-packed sorts. In rev-vdW-DF2's tests of this slab with Cl, CO and an adatom, a finer k-mesh than the energies' moved an energy of adsorption by up to 0.01 eV (0.6%), a wider cell (where the site was the same) by 0.01 eV (0.6%), and more held layers by 0.13 eV (7.0%), where the percentages are of those energies' mean size.", "method": "Plane-wave PAW DFT in our DFT code. rev-vdW-DF2 made the structures and vibrations, from starts that learned potentials proposed, and r²SCAN+rVV10, optB88-vdW and RPBE are single points on those structures. optB88-vdW is close kin to rev-vdW-DF2, so their agreement shows little, and RPBE has no dispersion, so it binds large fragments too weakly. A star marks what is adsorbed. Each fragment is alone in its cell on a clean face, where a film that grows is crowded and rough. Energies are electronic, with no zero-point energy unless they say so. The slab is Ru80, with its lowest 40 atoms held, in a cell of 1.35 nm² by 25 Å, with a dipole correction. Its k-mesh is 2×2 shifted for structures and 3×3 for energies, which are extrapolated from a Gaussian smearing of 0.2 eV. Each energy had a search for lower electronic states. rev-vdW-DF2's also tested for a magnet, and the other methods have spin only where it found one. Wavenumbers are with the slab held still, so by the reduced mass the stretch of a bond to one of its atoms is too low, by up to about half where that atom is much the lighter. Reactants and products are each at their lowest found, and apart, from runs that aren't among those timed here. Atoms count as bonded within 1.22 times the sum of their covalent radii plus 0.1 Å, and hollows of different stacking aren't told apart.", "search": "The learned potential PET-MAD began 32 scans, and refined the lowest, which it also tried at 24 other places. Another learned potential climbed from 32 copies of the lowest tops. DFT tried 5 of the lowest paths, and a lower one may exist. Moves between sites and conformers are taken to be faster than the step. One calculator jumped between all these structures, which is the likely cause of any warning on its trajectory's energy.", "known_errors": ["Against 15 barriers of small molecules on Ru, Rh, Ir and NiAl, derived from measurements (three are those of functionals that match molecular beams, one of them RPBE), the mean absolute error was 0.41 eV (46% of the mean size) in rev-vdW-DF2, 0.50 (55%) in r²SCAN+rVV10, 0.35 (39%) in optB88-vdW and 0.16 (18%) in RPBE. On average rev-vdW-DF2 put the 7 from the gas 0.56 eV (77%) too low, the 5 splittings on the surface 0.29 eV (31%) too low and the 3 recombinations 0.28 eV (22%) too high. In rev-vdW-DF2, 29 differences between them of over 0.2 eV (0.87 on average) were 58% off, and 86% had the right sign. So rev-vdW-DF2 missed our pass mark (0.2 eV and 25%, with differences under 50% off and 85% right in sign). RPBE met it. Trends between faces are barely tested. No measured case had a halogen, a precursor or a large ligand, or was on Mo or a silicide.", "In all 26 whole reactions that were checked against tabulated enthalpies (of metal halides, carbonyls and RuO₄), all four methods put the way from the gaseous precursor to the film too far uphill, by a mean 1.6 to 1.9 eV a molecule (47% to 57% of the mean size). Their spread doesn't show this error, and how it's shared among the steps is unknown.", "A random 162 steps were searched again on PET-MAD alone, about three times as hard and from another seed. In rev-vdW-DF2 its top was over 0.1 eV lower (about 14% of a typical barrier) in 24, and that much higher in 11. Only 10 of the lower ones were converged saddles that lead to the products, and those were at most 0.5 eV lower.", "As a test of the program alone, VASP made r²SCAN+rVV10 single points on the same structures for 1099 steps of smaller fragments without spin. Its barriers differed from our DFT code's by a mean 0.004 eV (0.6% of their mean size), and by at most 0.03."], "outcome": "In DFT a rough band between a minimum of the reactants and one of the products showed no saddle above both, so the top is the highest minimum on it.", "top_above_the_reactants_eV": {"rev-vdW-DF2": 0.25, "r²SCAN+rVV10": 0.3, "optB88-vdW": 0.22, "RPBE": 0.13, "range": "0.17 eV, 76% of their mean size (0.08 eV without RPBE)"}, "reaction_energy_eV": {"rev-vdW-DF2": -0.16, "r²SCAN+rVV10": -0.18, "optB88-vdW": -0.17, "RPBE": -0.17, "range": "0.02 eV, 12% of their mean size (0.02 eV without RPBE)", "signs": "agree"}, "rates": {"about": "By transition-state theory, at kT/h over the highest in free energy of the top and the two sides, with no tunnelling, diffusion or count of equivalent paths. Where two fragments meet, a constant is per site, and is to be multiplied by both coverages. The adsorbate's atoms vibrate harmonically on a rigid slab, with imaginary modes and those under 50 cm⁻¹ raised to that, which understates the entropy of what is loosely bound.", "°C": [200, 300, 400], "forward": {"rev-vdW-DF2_zero_point_change_to_the_top_eV": -0.02, "rev-vdW-DF2_prefactor_over_the_top_at_300_°C_per_s": "4.4e+13", "log10_rate_constant_per_s": {"rev-vdW-DF2": [11.0, 11.6, 12.0], "r²SCAN+rVV10": [10.6, 11.2, 11.6], "optB88-vdW": [11.4, 11.8, 12.2], "RPBE": [12.4, 12.7, 12.9], "range": [1.8, 1.5, 1.3], "range_without_RPBE": [0.8, 0.6, 0.6]}}, "backward": {"rev-vdW-DF2_zero_point_change_to_the_top_eV": 0.0, "rev-vdW-DF2_prefactor_over_the_top_at_300_°C_per_s": "3.3e+13", "log10_rate_constant_per_s": {"rev-vdW-DF2": [9.0, 9.9, 10.5], "r²SCAN+rVV10": [8.3, 9.3, 10.0], "optB88-vdW": [9.2, 10.0, 10.6], "RPBE": [10.2, 10.8, 11.3], "range": [1.9, 1.5, 1.3], "range_without_RPBE": [0.9, 0.7, 0.6]}}}, "in_rev-vdW-DF2": {"apart": {"Ru(Me-amd)*": "Ru to 5 Ru; N to 1 Ru (×2)", "Ru*": "Ru to 5 Ru", "Me-amd*": "N to 1 Ru (×2)"}, "along_the_path": {"before": {"eV_against_the_top_on_the_structures_mesh": -0.14, "parting_Ru1–N6_Å": 2.21, "bonded": "Ru to 5 Ru; N to 1 Ru (×2)"}, "top": {"eV_against_the_top_on_the_structures_mesh": 0.0, "parting_Ru1–N6_Å": 3.04, "bonded": "Ru to 5 Ru; N to 1 Ru (×2)"}, "after": {"eV_against_the_top_on_the_structures_mesh": 0.0, "parting_Ru1–N6_Å": 3.04, "bonded": "Ru to 5 Ru; N to 1 Ru (×2)"}}, "at_the_top": {"bonds_to_the_slab_Å": {"Ru1–Ru(s)": [2.47, 2.48, 2.59, 2.59, 2.63], "N6–Ru(s)": [2.08], "N12–Ru(s)": [2.03]}, "own_bonds_Å": {"C2–N6": 1.47, "N6–C7": 1.34, "C7–C8": 1.51, "C7–N12": 1.34, "N12–C13": 1.46}, "bader_charge_e": -0.4, "bader_charges_e": {"Ru1": -0.04, "C2": 0.32, "N6": -1.09, "C7": 1.01, "C8": 0.01, "N12": -1.08, "C13": 0.32}, "work_function_eV": {"clean": 4.87, "with_it": 3.88}, "d_band_centre_of_the_bonded_atoms_when_clean_eV": -1.43, "largest_move_of_a_slab_atom_Å": 0.09, "wavenumbers_cm-1": "58i 33 61 87 100 118 122 150 181 190 215 231 246 295 363 409 518 543 628 811 954 998 1015 1065 1073 1092 1124 1129 1344 1353 1367 1395 1404 1415 1425 1426 1433 1451 1462 2852 2894 2925 2946 2958 2967 2977 3030 3065", "structure_Å": "Ru1 0.00 0.00 0.53; C2 2.60 0.83 2.84; H3 1.88 0.26 3.46; H4 3.12 0.11 2.19; H5 3.35 1.30 3.50; N6 1.95 1.83 1.98; C7 1.45 2.93 2.57; C8 1.26 2.98 4.06; H9 2.14 3.44 4.54; H10 0.38 3.58 4.33; H11 1.13 1.98 4.48; N12 1.16 4.01 1.81; C13 0.44 5.12 2.42; H14 0.18 5.85 1.63; H15 1.03 5.64 3.19; H16 -0.53 4.80 2.85; Ru(s) 0.09 -1.42 -1.49; Ru(s) -0.20 1.42 -1.49; Ru(s) -2.28 -0.24 -0.68; Ru(s) 2.25 -1.10 -0.13; Ru(s) 1.99 1.60 -0.08; Ru(s) 1.79 4.26 -0.10"}}, "run_times": ["a search for a fragment's poses with the learned potential PET-MAD (96 atoms): 1,435 s on 16 vCPUs (Intel Xeon).", "a search for a step's saddles with the learned potential PET-MAD (96 atoms): 2,312 s on 16 vCPUs (Intel Xeon).", "rev-vdW-DF2 search for a saddle and its ends in our DFT code, with the learned potential PET-MAD choosing the steps, 2 runs (96 atoms): 941 to 7,450 s each on 16 vCPUs (AMD EPYC, Intel Xeon).", "rev-vdW-DF2 relaxation of a slab in our DFT code (80 atoms): 45 s on 16 vCPUs (AMD EPYC).", "rev-vdW-DF2 single point on a slab in our DFT code, with a search for lower electronic states, 3 runs (80 to 96 atoms): 31 to 695 s each on 16 vCPUs (AMD EPYC, Intel Xeon).", "r²SCAN+rVV10 single point on a slab in our DFT code, with a search for lower electronic states, 2 runs (80 to 96 atoms): 170 to 254 s each on 16 vCPUs (AMD EPYC).", "optB88-vdW single point on a slab in our DFT code, with a search for lower electronic states, 2 runs (80 to 96 atoms): 45 to 140 s each on 16 vCPUs (AMD EPYC, Intel Xeon).", "RPBE single point on a slab in our DFT code, with a search for lower electronic states, 2 runs (80 to 96 atoms): 39 to 233 s each on 16 vCPUs (AMD EPYC, Intel Xeon).", "searches for saddles and their ends with a learned potential, and not DFT (96 atoms): 55 s on one shared H100.", "rev-vdW-DF2 force constants of an adsorbate by finite differences in our DFT code, 3 runs (96 atoms): 746 to 2,134 s each on 16 vCPUs (AMD EPYC, Intel Xeon)."]}